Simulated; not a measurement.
{"formula": "SrNiF4", "space_group": "Cmc2_1", "property": "infrared spectrum", "method": {"name": "r²SCAN+U (U = 2.4 eV on Ni), from the harmonic vibrations at Γ and the Born charges, with those charges from Berry phases, and with the electronic permittivity in HSE06", "program": "dft", "known_error": "In our tests of r²SCAN on 200 measured infrared and Raman lines of 41 crystals, half of the frequencies were within 1.6% and nine in ten within 7%, soft ones worst, but no intensity was compared with a measurement; none of those tests was on a magnet."}, "notes": ["In our tests HSE06's electronic permittivity was 5% below the measured one in MnO, and 7 to 25% below PBEsol+U's in four oxides.", "By symmetry, the optical modes are 6A2, seen in Raman spectra alone; and 11A1 + 5B1 + 11B2, seen in both Raman and infrared spectra.", "Only a few kinds of bond are examined in naming a mode's motion, so it may also stretch others.", "The magnetic order has less symmetry than the atoms, and the modes are averaged over its domains, so any splitting that it causes is left out.", "The lines are at their harmonic, transverse frequencies. Stability away from Γ wasn't calculated. Intensities are areas, averaged over directions and for a mole of the formula as it's written. A relative one has the largest as 100, and is null where symmetry forbids the line. Brackets give the direction of the field that is absorbed. Only the main shares of the kinetic energy are given.", "The remaining notes are on the crystal's structure and ground state.", "In our tests on five chlorides and bromides, the gap in r²SCAN with a U was up to 1.5 eV too narrow. We have tested no fluoride, whose gap may be several eV too narrow.", "r²SCAN+U can choose the wrong magnetic order, or give one to a crystal that really has none."], "values": {"infrared_active_lines": 27, "strongest_line_cm-1": 252, "its_intensity_km_per_mol": 219, "total_intensity_km_per_mol": 1270, "highest_polar_longitudinal_frequency_cm-1": 535, "lines": [{"frequency_cm-1": 60, "symmetry": "B2 (∥ b)", "relative_intensity": 25, "raman_active": true, "kinetic_energy": "Sr 56%, F 35%"}, {"frequency_cm-1": 92, "symmetry": "A1 (∥ c)", "relative_intensity": 6, "raman_active": true, "kinetic_energy": "Sr 85%"}, {"frequency_cm-1": 97, "symmetry": "A2", "relative_intensity": null, "raman_active": true, "kinetic_energy": "Sr 69%, Ni 17%"}, {"frequency_cm-1": 113, "symmetry": "B2 (∥ b)", "relative_intensity": 10, "raman_active": true, "kinetic_energy": "F 50%, Sr 27%, Ni 23%"}, {"frequency_cm-1": 116, "symmetry": "B1 (∥ a)", "relative_intensity": 15, "raman_active": true, "kinetic_energy": "Sr 39%, F 38%, Ni 23%"}, {"frequency_cm-1": 120, "symmetry": "A1 (∥ c)", "relative_intensity": 8, "raman_active": true, "kinetic_energy": "F 64%, Ni 22%"}, {"frequency_cm-1": 155, "symmetry": "A2", "relative_intensity": null, "raman_active": true, "kinetic_energy": "Ni 59%, Sr 26%, F 16%"}, {"frequency_cm-1": 162, "symmetry": "A1 (∥ c)", "relative_intensity": 15, "raman_active": true, "kinetic_energy": "F 49%, Sr 28%, Ni 23%"}, {"frequency_cm-1": 177, "symmetry": "B2 (∥ b)", "relative_intensity": 7, "raman_active": true, "kinetic_energy": "Sr 59%, F 38%"}, {"frequency_cm-1": 183, "symmetry": "A2", "relative_intensity": null, "raman_active": true, "kinetic_energy": "F 100%"}, {"frequency_cm-1": 183, "symmetry": "A1 (∥ c)", "relative_intensity": 23, "raman_active": true, "kinetic_energy": "F 78%"}, {"frequency_cm-1": 186, "symmetry": "B2 (∥ b)", "relative_intensity": 0, "raman_active": true, "kinetic_energy": "F 85%"}, {"frequency_cm-1": 205, "symmetry": "B1 (∥ a)", "relative_intensity": 4, "raman_active": true, "kinetic_energy": "F 72%"}, {"frequency_cm-1": 211, "symmetry": "A1 (∥ c)", "relative_intensity": 0, "raman_active": true, "kinetic_energy": "F 90%"}, {"frequency_cm-1": 216, "symmetry": "B2 (∥ b)", "relative_intensity": 1, "raman_active": true, "kinetic_energy": "F 72%, Ni 16%"}, {"frequency_cm-1": 224, "symmetry": "A2", "relative_intensity": null, "raman_active": true, "kinetic_energy": "F 98%"}, {"frequency_cm-1": 243, "symmetry": "A1 (∥ c)", "relative_intensity": 2, "raman_active": true, "kinetic_energy": "F 85%"}, {"frequency_cm-1": 252, "symmetry": "B1 (∥ a)", "relative_intensity": 100, "raman_active": true, "kinetic_energy": "F 74%, Ni 21%"}, {"frequency_cm-1": 253, "symmetry": "B2 (∥ b)", "relative_intensity": 18, "raman_active": true, "kinetic_energy": "F 75%, Ni 25%"}, {"frequency_cm-1": 273, "symmetry": "B2 (∥ b)", "relative_intensity": 11, "raman_active": true, "kinetic_energy": "F 84%"}, {"frequency_cm-1": 275, "symmetry": "A1 (∥ c)", "relative_intensity": 15, "raman_active": true, "kinetic_energy": "F 52%, Ni 37%"}, {"frequency_cm-1": 283, "symmetry": "B1 (∥ a)", "relative_intensity": 12, "raman_active": true, "kinetic_energy": "F 98%"}, {"frequency_cm-1": 290, "symmetry": "A2", "relative_intensity": null, "raman_active": true, "kinetic_energy": "F 90%"}, {"frequency_cm-1": 307, "symmetry": "A1 (∥ c)", "relative_intensity": 67, "raman_active": true, "kinetic_energy": "F 73%, Ni 27%"}, {"frequency_cm-1": 341, "symmetry": "B2 (∥ b)", "relative_intensity": 16, "raman_active": true, "kinetic_energy": "F 71%, Ni 26%"}, {"frequency_cm-1": 350, "symmetry": "A1 (∥ c)", "relative_intensity": 2, "raman_active": true, "kinetic_energy": "F 97%", "motion": "stretches Ni–F"}, {"frequency_cm-1": 389, "symmetry": "B2 (∥ b)", "relative_intensity": 57, "raman_active": true, "kinetic_energy": "F 74%, Ni 25%", "motion": "stretches Ni–F"}, {"frequency_cm-1": 427, "symmetry": "B2 (∥ b)", "relative_intensity": 14, "raman_active": true, "kinetic_energy": "F 88%", "motion": "stretches Ni–F"}, {"frequency_cm-1": 449, "symmetry": "A1 (∥ c)", "relative_intensity": 27, "raman_active": true, "kinetic_energy": "F 81%, Ni 18%", "motion": "stretches Ni–F"}, {"frequency_cm-1": 461, "symmetry": "A2", "relative_intensity": null, "raman_active": true, "kinetic_energy": "F 83%, Ni 17%", "motion": "stretches Ni–F"}, {"frequency_cm-1": 462, "symmetry": "A1 (∥ c)", "relative_intensity": 31, "raman_active": true, "kinetic_energy": "F 85%, Ni 15%", "motion": "stretches Ni–F"}, {"frequency_cm-1": 463, "symmetry": "B1 (∥ a)", "relative_intensity": 79, "raman_active": true, "kinetic_energy": "F 84%, Ni 16%", "motion": "stretches Ni–F"}, {"frequency_cm-1": 508, "symmetry": "B2 (∥ b)", "relative_intensity": 15, "raman_active": true, "kinetic_energy": "F 94%", "motion": "stretches Ni–F"}]}, "structure": {"cell": {"a": 4, "b": 14.393, "c": 5.588}, "sites": [["Sr", "4a", 0, 0.1558, 0], ["Ni", "4a", 0, 0.4129, 0.0545], ["F", "4a", 0, 0.0863, 0.5695], ["F", "4a", 0, 0.2962, 0.2499], ["F", "4a", 0, 0.3364, 0.7624], ["F", "4a", 0, 0.4656, 0.3906]], "relaxed_in": "r²SCAN+U (U = 2.4 eV on Ni)", "starting_structure": "a calculated one from the Materials Project"}, "ground_state": {"method": "r²SCAN+U", "program": "dft", "energy_above_hull_meV_per_atom": 14, "magnetic_order": "antiferromagnetic"}, "notes_on_the_results": {"notes": ["The Born charges, as means over directions and each element's atoms, are 2.48 for Sr, 2.07 for Ni and −1.14 for F. A line's dipole needn't follow from the mean Born charges, since their principal values run from −1.74 to −0.69 for F."]}, "run_times": {"this_property": ["r²SCAN+U finite-difference Γ-point phonons with their ground state (24 atoms, 36 k-points, spin-polarised): 3.8 min on 16 vCPUs (AMD EPYC).", "r²SCAN+U single point with Berry-phase polarisation, 37 runs (24 atoms, 36 k-points, spin-polarised): 8 to 65 s each on 16 vCPUs, summing to 24 min.", "HSE06 single point (24 atoms, 8 k-points, spin-polarised): 49 s on 16 vCPUs (Intel Xeon).", "HSE06 DFPT permittivity and Born charges with their ground state (24 atoms, 8 k-points, further k-points of its own for the field's response, spin-polarised): 8.8 min on 16 vCPUs (Intel Xeon).", "Together these used 9.9 vCPU-hours."]}}